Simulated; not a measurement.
{"formula": "Pb2Cu(BO3)2", "space_group": "P2_1/c", "property": "magnetic ground state among collinear orders", "method": {"name": "r²SCAN", "program": "dft", "known_error": "On insulators without a U in our tests, it told rightly whether a magnet has a net moment or is an antiferromagnet in 124 of 135, missed measured ordered moments by 0.4 μB on average, and gave an order to 9 of 22 that really have none. Its competing phases and elements may have used one too. Put on one zero, their energies agreed within 0.13 meV per atom in nine of ten, but about one magnetic run in fifty ended in another state."}, "notes": ["The moments are spins alone, and a site's is that within a sphere whose radius is about 0.4 of its atom's shortest bond.", "A label such as O1 counts that element's sites, in the structure's order.", "The values with spin–orbit coupling rest on a further run, with no atom moved and the spins started along c. All the others leave it out.", "r²SCAN binds monovalent Cu in oxides too weakly against divalent Cu and the metal, by about 0.1 eV for each Cu atom in our test against measurement. So it makes Cu₂O unstable against CuO and Cu, though the real one is stable."], "caution": "Some of these results are doubtful; see the notes after them.", "structure": {"cell": {"a": 5.661, "b": 8.793, "c": 6.187, "beta": 115.07}, "sites": [["Pb", "4e", 0.3077, 0.1081, 0.6636], ["Cu", "2a", 0, 0, 0], ["B", "4e", 0.2343, 0.7485, 0.8426], ["O", "4e", 0.0089, 0.6814, 0.3207], ["O", "4e", 0.2359, 0.5944, 0.7919], ["O", "4e", 0.4703, 0.6777, 0.4139]], "relaxed_in": "r²SCAN", "starting_structure": "a calculated one from the Materials Project"}, "values": {"magnetic_order": "ferromagnetic", "kind_of_order_is_decided_in_this_method": false, "net_moment_μB_per_formula_unit": 1.0, "magnetisation_T": 0.084, "site_moments_μB": {"Cu": 0.67, "O1": 0.06, "O2": 0.06}, "with_spin_orbit": {"sizes_of_spin_moments_μB": {"Cu": 0.67}, "net_spin_moment_μB_per_formula_unit": 1.0}, "without_it_on_the_same_k_points": {"sizes_of_spin_moments_μB": {"Cu": 0.67}, "net_spin_moment_μB_per_formula_unit": 1.0}, "list_of_orders": [{"order": "spins opposed in all of the Cu–Cu pairs at 5.38 Å, all at 5.66 Å and none at 6.19 Å", "energy_meV_per_magnetic_atom": -0.3}, {"order": "spins opposed in half of the Cu–Cu pairs at 5.38 Å, all at 5.66 Å and none at 6.19 Å", "energy_meV_per_magnetic_atom": -0.1}, {"order": "spins opposed in half of the Cu–Cu pairs at 5.38 Å, none at 5.66 Å and all at 6.19 Å", "energy_meV_per_magnetic_atom": 0.0}, {"order": "spins opposed in half of the Cu–Cu pairs at 5.38 Å, all at 5.66 Å and all at 6.19 Å", "energy_meV_per_magnetic_atom": 0.0}, {"order": "parallel spins", "energy_meV_per_magnetic_atom": 0}]}, "ground_state": {"method": "r²SCAN", "program": "dft", "energy_above_hull_meV_per_atom": 5}, "notes_on_the_results": {"notes": ["By their coarse meshes of k-points, the list's energies can be several meV off.", "The lowest orders that were compared lie within 1 meV per magnetic atom of each other, so in this method the crystal would order only below about 10 K, if at all, unless other pairs of spins couple more strongly.", "The magnetic order is undecided, since the lowest states are too close to rank with confidence. One of them has opposed spins and no net moment, and the values are for another.", "No state is clearly lower than this one, of those found from nine collinear starts. The list's distances and energies, per Cu, are from rougher runs with fewer k-points, on the structure relaxed from parallel spins. With the full k-points, and relaxed only where that promised a gain, the best other state lies 0.3 meV per Cu lower. That is so slight that parallel spins are shown by convention. The gap depends on the order: in r²SCAN and on the same k-points, another state, with opposed spins and no net moment, has a gap that is 0.26 eV wider. The list leaves out further states, from +0.1 up.", "Without a U, the gap in r²SCAN of a compound with moments on an open d shell can be several times too narrow."]}}